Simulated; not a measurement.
{"property": "capture of carriers at a defect's level", "host": "wurtzite AlN", "formula": "AlN", "space_group": "P6_3mc", "defect": "Mg on a site of Al next to a vacancy of N", "symbol": "Mg_Al–v_N", "level": "(0/-1)", "series": ["Capture at the levels of Mg_Al–v_N in wurtzite AlN", "Capture at the (0/-1) level of Mg_Al in wurtzite AlN, alone and with a neighbouring defect", "Capture at the (0/-1) level of v_N in wurtzite AlN, alone and with a neighbouring defect"], "method": "Every value is calculated by DFT, and not measured, in our plane-wave PAW DFT code. Each is under its method's name: the screened hybrid HSE06; DD-r²SCAN, which is r²SCAN with a share of 1/ε∞ = 0.236 of unscreened exact exchange; the middle-range hybrid HISS; or plain r²SCAN, whose gap is too narrow. The cell has 160 sites, on r²SCAN's lattice, with one mean-value k-point and smooth cutoffs centred on 480 eV (HSE06 and HISS) and 510 eV (DD-r²SCAN and r²SCAN). Each charge's start came from a search of many sites, shapes and spins in r²SCAN and HSE06, on an earlier build. HSE06 relaxed those starts. To find two states that a downhill path joins, one charge's structure is then given the other charge and relaxed. Each method relaxed both states at those spins, and followed each along the line through the minima, with closed shells kept unpolarised. Lower electronic states were searched for at both minima's structures, and not at the other points. The points take a looser SCF tolerance than the default, which moved a test's energy by under 0.2 meV. Where the carrier leaves its orbital on the defect, the difference of the two curves is extended as a straight line. Levels have Kumagai and Oba's correction (Phys. Rev. B 89, 195205), and count from that method's own band edges. The ions beyond the cell are added, as a second vibration that a point charge displaces, to the relaxation energies, Huang–Rhys factors, light, barriers and cross-sections. Cross-sections follow Alkauskas, Yan and Van de Walle (Phys. Rev. B 90, 075202), on each method's anharmonic curves. All take HSE06's electron–phonon coupling with the bands within 26 meV of the edge, uncorrected for the cell's charge, and a point charge's Sommerfeld factor at HSE06's harmonic mean mass. That analysis is by our own code. There is no spin–orbit coupling, dispersion term, vibrational entropy or narrowing of the gap by vibrations.", "lab_check": {"result": "This kind missed most of the marks that were set before it was compared with measurements. Only its levels passed. The figures are HSE06's, mostly for Si, Ge and GaN, and no gate oxide or silicon nitride was checked.", "levels": "Passed in HSE06 and DD-r²SCAN, and missed in the other two. 55 of 57 were found, and missed by 0.13 eV on average (10% of the gap), and by up to 0.67. DD-r²SCAN's missed by 0.13, HISS's by 0.18 and r²SCAN's by 0.28. Differences within a host missed by 0.14 eV, which is 90% of their mean size, though those over 0.2 eV had the right sign in 93% of pairs. The only three in oxides (Ga₂O₃ and ZnO) were all about 0.4 eV too shallow (34 to 71% of their depth). HSE06's gaps of GaN and AlN are 8% too narrow, and the other hybrids' 5 to 16% too wide. Oxides' gaps may be further off.", "relaxation_energies": "Missed. 20 were too large by 0.17 eV on average (53% of the measured mean), as an offset and not a factor, and the other hybrids' were larger still. In GaN about 0.07 eV of that comes from how the measured ones are defined. Changes within a host were good to 28%, and those over 0.1 eV had the right sign in 96% of pairs. Ten phonon energies were 37% too low, largely as they leave out the ions beyond the cell.", "light": "Missed. All 16 energies were too low, by 0.45 eV on average (17%; DD-r²SCAN's missed by 12% and HISS's by 11%) and by up to 1.3 in ZnO, though changes over 0.2 eV within a host all had the right sign. Ten widths in GaN were within 11% on average, but their order was unreliable.", "cross_sections": "Missed badly. 30 of 44 got a value. The 16 that release under three times their relaxation energy were off by a median factor of 10, and by up to 10⁵. The other 14 were off by a median factor of about 6,000, and by up to 10¹⁰ or more, nearly all too low, as were all 7 at attractive centres.", "barriers": "Missed. The cross-sections' own had a value for only 11, which missed by 0.02 eV on average, or as much as their size. Of the 16 classical barriers on the curves, 8 were under 0.1 eV, and the rest were 0.12 to 2.3 eV. So a high barrier or a small cross-section here doesn't show that the real capture is slow."}, "known_error": "A random sample, of 69 levels of 25 defects, was repeated in HSE06 in a cell about twice as large, at one k-point. In gaps over 2 eV the levels moved by 0.3% of the gap on average, the relaxation energies by 1.5% of their mean and the barriers by 5% of theirs. In narrower gaps those were 1.3%, 7% and 27%, the last mostly in a few cases. Cross-sections typically moved under twofold, but at worst by over 10⁵ (in Ge). By the later, fuller set of those repeats, about one in nine distances between the minima, and one in seven Huang–Rhys factors, moved by 10% or more. Searching 26 crossings in all coordinates changed their barriers by about 20% of their mean, and lowered 5 by over 0.1 eV. In a small cell, VASP's HSE06 repeated 172 sums of the two relaxation energies to 0.3% of their mean in the wider gaps, and to 0.5% in the narrower. In one more it ended in another electronic state, and was 55% higher. A barrier that rests on an extended curve is rough. Searching 61 defects again, with three times the random moves, found a lower state at 7 of their 183 stable charges (4%).", "definitions": "Q is the mass-weighted distance along the straight line from the higher charge's minimum (x = 0) to the lower's (x = 1). A charge's relaxation energy is its energy at the other's structure above its own minimum. Its phonon energy is from the cell's curvature along Q about that minimum, and its Huang–Rhys factor counts the phonons in its relaxation. A barrier on the curves is the least classical energy at which the two states meet, with the carrier at its band's edge. Tunnelling or a crossing off the line can make a real activation energy far lower, and a repulsive centre's field adds to it. Marcus's is (released − λ)²/4λ, for the mean relaxation energy λ, where the two are within twofold. A capture is inverted if it releases more than the final charge's relaxation energy. Light's energies are vertical ones, between the level and that band's edge. They're given where they lie in the gap and both charges keep the carrier on the defect, and don't show that it glows. A width is at half height, for a Gaussian. It takes one vibration along the line for all those in the cell, and so is narrower than they would give wherever soft and stiff ones both take part. A cross-section is for direct capture by many phonons alone, into one final structure, and is the coefficient over √(3kT/m), with the density-of-states mass. It leaves out capture through excited or hydrogen-like states, other vibrations, Auger capture and light, so a real one can be far larger. The carrier is taken to be in its band, though many oxides trap holes by themselves. A host's atom between the sites, with an empty site beside it, has sometimes just swung aside by about 1 Å, with its bonds whole. A small v is a vacancy.", "band_gap_eV": {"HSE06": 5.59, "DD-r²SCAN": 6.65, "HISS": 6.62, "r²SCAN": 4.91}, "level_above_valence_band_eV": {"HSE06": 4.84, "DD-r²SCAN": 5.35, "HISS": 5.44, "r²SCAN": 4.22}, "distance_between_the_minima_u½Å": {"HSE06": 1.6, "DD-r²SCAN": 1.61, "HISS": 1.63, "r²SCAN": 1.59}, "longest_move_of_an_atom_Å": {"HSE06": 0.14, "DD-r²SCAN": 0.14, "HISS": 0.15, "r²SCAN": 0.14}, "part_of_each_relaxation_energy_from_ions_beyond_the_cell_eV": 0.2, "states": [{"charge": 0, "net_spin_μB": 0, "structure_in_HSE06": "One Mg lies on a 4-fold site of Al, with 3 N at 2.01 to 2.03 Å. A 4-fold site of N is empty, 1.89 Å from the Mg.", "relaxation_energy_eV": {"HSE06": 0.85, "DD-r²SCAN": 0.89, "HISS": 0.92, "r²SCAN": 0.84}, "phonon_energy_meV": {"HSE06": 46, "DD-r²SCAN": 47, "HISS": 47, "r²SCAN": 46}, "Huang_Rhys_factor": {"HSE06": 16.0, "DD-r²SCAN": 16.0, "HISS": 17.0, "r²SCAN": 16.0}}, {"charge": -1, "net_spin_μB": 1, "structure_in_HSE06": "One Mg lies on a 4-fold site of Al, with 3 N at 2.03 to 2.07 Å. A 4-fold site of N is empty, 1.80 Å from the Mg.", "relaxation_energy_eV": {"HSE06": 0.81, "DD-r²SCAN": 0.88, "HISS": 0.9, "r²SCAN": 0.81}, "phonon_energy_meV": {"HSE06": 47, "DD-r²SCAN": 48, "HISS": 49, "r²SCAN": 47}, "Huang_Rhys_factor": {"HSE06": 15.0, "DD-r²SCAN": 16.0, "HISS": 16.0, "r²SCAN": 15.0}}], "electron_capture": {"reaction": "Mg_Al–v_N(0) + e⁻ → Mg_Al–v_N(-1)", "centre": "neutral", "energy_released_eV": {"HSE06": 0.75, "DD-r²SCAN": 1.29, "HISS": 1.18, "r²SCAN": 0.68}, "barrier_rests_on_an_extended_curve_in": "DD-r²SCAN and HISS", "barrier_on_the_curves_eV": {"HSE06": 0.0, "DD-r²SCAN": 0.05, "HISS": 0.03, "r²SCAN": 0.01}, "Marcus's_barrier_eV": {"HSE06": 0.0, "DD-r²SCAN": 0.05, "HISS": 0.02, "r²SCAN": 0.01}, "emitted_light_eV": {"DD-r²SCAN": 0.42, "HISS": 0.29}, "absorbed_light_that_frees_the_carrier_eV": {"HSE06": 1.6, "DD-r²SCAN": 2.18, "HISS": 2.1, "r²SCAN": 1.52}, "direct_multiphonon_cross_section_at_300_K_cm²": {"HSE06": 5.1e-16, "DD-r²SCAN": 1.8e-16, "HISS": 3.3e-16, "r²SCAN": 4.3e-16}, "its_range_among_the_hybrids_in_decades": 0.5, "in_HSE06": {"coupling_eV_per_u½Å": 0.013, "coupling_taken_at": "Mg_Al–v_N(-1)", "Sommerfeld_factor_at_300_K": 1.0, "coefficient_at_300_K_cm³_per_s": 1.1e-08, "cross_section_cm²": {"150 K": 7.9e-16, "450 K": 3.7e-16}, "its_activation_energy_near_300_K_eV": -0.02}}, "hole_capture": {"reaction": "Mg_Al–v_N(-1) + h⁺ → Mg_Al–v_N(0)", "centre": "attractive", "energy_released_eV": {"HSE06": 4.84, "DD-r²SCAN": 5.35, "HISS": 5.44, "r²SCAN": 4.22}, "barrier_on_the_curves_eV": {"HSE06": "over 2.5", "DD-r²SCAN": "over 2.5", "HISS": "over 2.5", "r²SCAN": "over 2.5"}, "Marcus's_barrier_eV": {"HSE06": "over 2.5", "DD-r²SCAN": "over 2.5", "HISS": "over 2.5", "r²SCAN": "over 2.5"}, "emitted_light_eV": {"HSE06": 3.99, "DD-r²SCAN": 4.46, "HISS": 4.52, "r²SCAN": 3.38}, "its_width_at_0_K_eV": {"HSE06": 0.54, "DD-r²SCAN": 0.55, "HISS": 0.56, "r²SCAN": 0.53}, "absorbed_light_that_frees_the_carrier_eV": {"DD-r²SCAN": 6.23, "HISS": 6.33}, "doubts_on_the_cross_section": "In HSE06 the capture releases over three times its relaxation energy, where one vibration gives far too little, and other routes usually take over. An attractive centre often captures much faster through its hydrogen-like states.", "direct_multiphonon_cross_section_at_300_K_cm²": {"HSE06": "under 1e-24", "DD-r²SCAN": "under 1e-24", "HISS": "under 1e-24", "r²SCAN": "under 1e-24"}, "in_HSE06": {"coupling_eV_per_u½Å": 0.02, "coupling_taken_at": "Mg_Al–v_N(0)", "Sommerfeld_factor_at_300_K": 16.0}}, "agreement_between_methods": {"the_level_lies": {"in the gap's upper half": "HSE06, DD-r²SCAN, HISS and r²SCAN"}, "the_lower_barrier_on_the_curves_is": {"the electron's": "HSE06, DD-r²SCAN, HISS and r²SCAN"}, "the_electron's_capture_is": {"not inverted": "HSE06 and r²SCAN", "inverted": "DD-r²SCAN and HISS"}, "the_hole's_capture_is": {"inverted": "HSE06, DD-r²SCAN, HISS and r²SCAN"}, "range_of_λ_among_the_hybrids_as_percent_of_its_mean": 9}, "atoms_in_HSE06": {"orbital_that_takes_the_carrier": "By Löwdin's projections at x = 0.5 and one k-point, which can make like atoms differ, it has 31% on Al3 (mostly p), 13% on Al2 (mostly p) and 12% on Al1 (mostly p), and 5% on the half of the atoms that is furthest from the defect.", "bonds_and_near_distances_that_change_most_Å_from_0_to_-1": ["Al2–Al1 3.133 → 2.878", "Al1–Mg1 3.139 → 3.000", "Al2–Mg1 3.143 → 3.009", "Al1–N7 1.878 → 1.941", "Al2–N8 1.878 → 1.940", "Al5–N4 1.925 → 1.879", "Al3–N6 1.865 → 1.903", "Al4–N5 1.902 → 1.866", "N3–Mg1 2.032 → 2.068"], "shortest_distances_between_a_vacancy's_neighbours_Å": ["Al–Al 3.13 → 2.88 (3.11 in the perfect crystal)", "Al–Mg 3.12 → 3.00 (3.07 in the perfect crystal)", "Al–Mg 3.14 → 3.00 (3.11 in the perfect crystal)", "Al–Mg 3.14 → 3.01 (3.11 in the perfect crystal)", "Al–Al 3.13 → 3.11 (3.07 in the perfect crystal)", "Al–Al 3.12 → 3.13 (3.07 in the perfect crystal)"], "columns": "atom | place at x = 0, in Å from the defect's middle | move to x = 1, in Å | moments at x = 0 and 1, in μB", "nearest_atoms": ["Mg1 | -0.78 0.45 0.28 | 0.07 -0.04 -0.04 | 0.00 0.06", "Al1 | 2.36 0.45 0.30 | -0.07 -0.11 0.06 | 0.00 0.12", "Al2 | 0.80 -2.27 0.30 | 0.06 0.11 0.06 | 0.00 0.13", "Al3 | 0.79 -0.46 -2.25 | -0.05 0.04 0.01 | 0.00 0.21", "N1 | -0.77 2.36 -0.32 | -0.01 -0.01 0.00 | 0.00 0.01", "N2 | -2.43 -0.52 -0.32 | 0.01 0.01 0.00 | 0.00 0.01", "N3 | -0.76 0.44 2.32 | 0.01 -0.01 0.00 | 0.00 0.01", "N4 | -0.77 0.44 -2.74 | -0.05 0.03 -0.09 | 0.00 0.05", "N5 | 0.78 -2.23 2.19 | 0.00 -0.05 0.08 | 0.00 0.04", "N6 | 0.78 -2.25 -2.77 | 0.00 0.01 -0.04 | 0.00 0.02", "N7 | 2.32 2.23 -0.29 | -0.01 -0.05 0.02 | 0.00 0.00", "N8 | -0.77 -3.12 -0.29 | 0.04 0.04 0.02 | 0.00 0.00", "Al4 | -0.78 -3.13 2.79 | 0.00 -0.01 0.02 | 0.00 0.01", "Al5 | -0.78 0.45 -4.66 | -0.01 0.01 -0.04 | 0.00 0.01"]}, "curves_in_HSE06": {"columns": "x | Q in u½Å | the cell's energy in eV above its own minimum, of Mg_Al–v_N(0) | of Mg_Al–v_N(-1). Brackets mark a point that the curve leaves out, as one charge's electrons are changing their state there or before it, and a dash one that wasn't obtained.", "points": ["-2.05 | -3.28 | 2.596 | –", "-1.50 | -2.40 | 1.397 | –", "-0.98 | -1.56 | 0.597 | –", "-0.47 | -0.75 | 0.138 | (1.022)", "0.00 | 0.00 | 0.000 | 0.615", "0.25 | 0.40 | 0.040 | 0.355", "0.50 | 0.80 | 0.161 | 0.161", "0.75 | 1.20 | 0.362 | 0.041", "1.00 | 1.60 | 0.646 | 0.000", "1.46 | 2.35 | 1.392 | 0.148", "1.93 | 3.09 | 2.439 | 0.610", "2.39 | 3.84 | 3.790 | 1.410", "2.87 | 4.60 | 5.512 | 2.614"]}, "host_crystal": {"primitive_cell_Å": ["3.1071 0.0000 0.0000", "-1.5536 2.6908 0.0000", "0.0000 0.0000 4.9789"], "supercell_matrix": [[-4, 0, 0], [1, -2, 2], [2, 5, 0]], "nearest_image_Å": 12.4, "means_over_directions_in_r²SCAN": {"optical_permittivity": 4.24, "static_permittivity": 8.23, "mean_longitudinal_optical_phonon_meV": 113}, "masses_of_one_band_and_valley_in_HSE06": {"electron": {"density_of_states": 0.3, "harmonic_mean": 0.3}, "hole": {"density_of_states": 1.6, "harmonic_mean": 0.64}}}, "run_times": ["HSE06 relaxation and search for lower electronic states in our DFT code, 3 runs (159 atoms): 20 to 21 s each on one H100.", "HSE06 in our DFT code: both charges' relaxations, the points of both curves, and the searches for lower electronic states (159 atoms): 111 s on one H100.", "HSE06 relaxation of the perfect supercell, and band edges in the primitive cell, in our DFT code (160 atoms): 16 s on one H200.", "HSE06 electron–phonon couplings with the band edges in our DFT code (159 atoms): 104 s on one H100.", "DD-r²SCAN in our DFT code: both charges' relaxations, the points of both curves, and the searches for lower electronic states (159 atoms): 166 s on one H100.", "DD-r²SCAN relaxation of the perfect supercell, and band edges in the primitive cell, in our DFT code (160 atoms): 17 s on one H200.", "HISS in our DFT code: both charges' relaxations, the points of both curves, and the searches for lower electronic states (159 atoms): 165 s on one H100.", "HISS relaxation of the perfect supercell, and band edges in the primitive cell, in our DFT code (160 atoms): 34 s on one H200.", "r²SCAN in our DFT code: both charges' relaxations, the points of both curves, and the searches for lower electronic states (159 atoms): 430 s on 32 vCPUs (Intel Xeon 6975P-C).", "r²SCAN relaxation of the perfect supercell, and band edges in the primitive cell, in our DFT code (160 atoms): 12 s on one H200."]}